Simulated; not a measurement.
{"title": "The resistivity that dilute Mg adds to Ru", "method": "Plane-wave PAW DFT in our DFT code, at 570 eV with a Fermi–Dirac smearing of 0.1 eV. In a small cell of 72 sites, r²SCAN relaxed each defect from one or more shaken starts with no symmetry, and the lowest end was searched for lower electronic and magnetic states in each functional but LAK, which is run without spin, and only where r²SCAN finds no moment. A moment that gains under 0.01 eV is dropped. That form, and up to two within 0.2 eV of it, were then relaxed with their symmetry held in a large cell of 216 sites at the crystal's own lattice, which chose between them. The resistivity is that of a lone defect in the infinite metal, to all orders in the large cell's self-consistent potential (on 4×4×4 k-points), and is averaged over its equivalent sites and orientations. One at.% is one defect for each 100 of the crystal's atoms. PBEsol, RPBE and LAK take the same structure, scaled to their own volume of the crystal. It's the cold, dilute limit, with no phonons, clusters or Kondo effect, and with no spin–orbit coupling unless that is named.", "our tests": "In our r²SCAN tests on about ten symmetric defects in six good metals, a denser mesh or a smearing of 0.04 eV changed the resistivity by at most 2%, and a cell of half the size by at most 4% (or 5% for one very weak scatterer). On 28 impurities' places, about twice as many fresh starts of the same kinds found nothing lower by more than about 0.01 eV, but other kinds of start often did. The functionals' spread is no bound on the error. Where H, B, C, N, O, F, P, S, Cl or Ar stands for a host atom, it was also searched from farther off that site. That found a lower form or pair at about one site in five, as their records say. Other guests had that search only in a few roomy hosts. About 600 of the searched sites also had a wider search in VASP, which led to a still lower form or pair at about 4% of them, so some of the rest probably have one too.", "lab check": "This method passed its lab check on elemental metals. The main method differed from the measured residual resistivities of 67 solutes and vacancies, in 12 elemental metals, by 30% on average, where our limit for passing is 35%. The 6 vacancies were off by a factor of 1.6 on average (5 too high), and the 12 solutes in cobalt by a factor of 1.6 on average (11 too low). The worst was a magnetic solute, too low by a factor of 4.9 in r²SCAN, but within a quarter in three other functionals. The main method differed from 6 less certain values, among them Ru's only two, by a factor of 2.3 on average. We found no measurement for Rh, Ir or a compound.", "host": {"formula": "Ru", "structure": "hcp", "space group": "P6_3/mmc (194)", "a, b and c in r²SCAN, Å": [2.705, 2.705, 4.264]}, "defects": [{"defect": "Mg on the Ru site", "the added resistivity in the dilute limit, in µΩ·cm per at.%, as a mean over directions": {"r²SCAN": 6.68, "PBEsol": 6.72, "RPBE": 6.75, "LAK": 6.72}, "the methods' range, as % of their mean": 1, "that resistivity along each axis, in r²SCAN": {"a": 7.13, "c": 5.76}, "that resistivity from the small cell, in r²SCAN": {"relaxed": 6.68, "with the host's atoms left on their sites": 6.66}, "the relaxed defect, in r²SCAN": {"nearest atoms' distances from it, Å (and those of their sites in the perfect crystal)": ["6 Ru at 2.69 (2.64)", "6 Ru at 2.74 (2.70)"], "largest move of a host atom, Å": 0.05, "swelling of the crystal at a fixed number of sites, Å³, from the stress": 2.6, "Bader charge, e": 1.6}, "search": {"starts": 1}}], "series": ["The resistivity of Mg in place of an atom in conductors for wiring", "The resistivity of foreign atoms on the Ru site of Ru"], "structures, in r²SCAN": {"crystal": {"primitive vectors, Å": [[2.7045, 0.0, 0.0], [-1.3523, 2.3422, 0.0], [0.0, 0.0, 4.2635]], "atoms, Å": ["Ru 0 1.5615 1.0659", "Ru 1.3523 0.7807 3.1976"], "supercell, in primitive vectors": [[3, -3, 0], [-3, -6, 0], [0, 0, -4]]}, "Mg on the Ru site": {"place in the crystal, Å": [0.0, 1.561, 1.066], "nearest atoms, from there": ["Mg 0 0 0", "Ru 0 1.575 -2.183", "Ru 0 1.575 2.183", "Ru 1.364 -0.788 -2.183", "Ru 1.364 -0.788 2.183", "Ru -1.364 -0.788 -2.183", "Ru -1.364 -0.788 2.183", "Ru 2.74 0.004 0", "Ru 1.373 2.37 0", "Ru -1.373 2.37 0", "Ru 1.366 -2.375 0", "Ru -1.366 -2.375 0", "Ru -2.74 0.004 0", "Ru 2.697 1.557 -2.128", "Ru 2.697 1.557 2.128", "Ru 0 -3.114 -2.128", "Ru 0 -3.114 2.128", "Ru -2.697 1.557 -2.128", "Ru -2.697 1.557 2.128", "Ru 0 0 4.256", "Ru 0 0 -4.256"]}}, "run_times": ["r²SCAN relaxation of the perfect crystal in our DFT code (2 atoms): 9 s on 8 vCPUs (AMD EPYC).", "r²SCAN relaxations from several starts, without symmetry, in our DFT code (72 atoms): 1,116 s on 16 vCPUs (AMD EPYC).", "r²SCAN search for lower electronic states in our DFT code (72 atoms): 1,620 s on 16 vCPUs (AMD EPYC).", "PBEsol stresses of the perfect crystal, for its volume, in our DFT code (2 atoms): 14 s on 8 vCPUs (AMD EPYC).", "PBEsol search for lower electronic states in our DFT code (72 atoms): 161 s on 16 vCPUs (AMD EPYC).", "RPBE stresses of the perfect crystal, for its volume, in our DFT code (2 atoms): 15 s on 8 vCPUs (AMD EPYC).", "RPBE search for lower electronic states in our DFT code (72 atoms): 359 s on 16 vCPUs (AMD EPYC).", "r²SCAN relaxation in our DFT code (216 atoms): 287 s on 16 vCPUs (AMD EPYC).", "r²SCAN residual resistivity in our DFT code, in which at least one calculation stopped for want of memory: 390 s on 16 vCPUs (AMD EPYC).", "r²SCAN residual resistivity in our DFT code (216 atoms): 38 s on one H100.", "PBEsol residual resistivity in our DFT code, in which at least one calculation stopped for want of memory: 273 s on 16 vCPUs (AMD EPYC).", "PBEsol residual resistivity in our DFT code (216 atoms): 31 s on one H100.", "RPBE residual resistivity in our DFT code (216 atoms): 1,869 s on 16 vCPUs (Intel Xeon).", "LAK stresses of the perfect crystal, for its volume, in our DFT code (2 atoms): 19 s on 8 vCPUs (AMD EPYC).", "LAK residual resistivity in our DFT code, in which at least one calculation stopped for want of memory: 523 s on 16 vCPUs (Intel Xeon).", "LAK residual resistivity in our DFT code (216 atoms): 42 s on one H100.", "r²SCAN residual resistivity in our DFT code, 2 runs (72 atoms): 74 to 248 s each on 16 vCPUs (AMD EPYC, Intel Xeon).", "r²SCAN single point on the perfect supercell in our DFT code, 2 runs (72 to 216 atoms): 18 to 61 s each on 16 vCPUs (AMD EPYC).", "PBEsol single point on the perfect supercell in our DFT code (216 atoms): 57 s on 16 vCPUs (AMD EPYC).", "RPBE single point on the perfect supercell in our DFT code (216 atoms): 56 s on 16 vCPUs (AMD EPYC).", "r²SCAN stresses of the perfect crystal, for its volume, in our DFT code (2 atoms): 17 s on 8 vCPUs (AMD EPYC)."]}